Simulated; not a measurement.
{"material": "amorphous In₅₆W₁₇Al₁₅Si₁₂ oxide", "nominal_atomic_percent": {"Al": 5.33, "In": 19.89, "O": 64.48, "Si": 4.26, "W": 6.04}, "how_its_cells_were_made": "The learned potential PET-MAD-S 1.6 cooled 6 melts of about 99 atoms (starting temperature 3100 to 3500 K) at 68 to 76 K/ps, with its pressure corrected to DFT's, to 45% of their starting temperature, and then to 300 K in a few ps. VASP, in r²SCAN+rVV10 without spin, then relaxed each glass's atoms and volume at 0 K. Springs kept the hot anions from pairing. So fast a quench leaves more disorder than a real glass has, and the composition may really crystallise or unmix.", "cell": "Number 3 of 6. One cell's values scatter about the glass's.", "atoms_in_the_cell": {"Al": 5, "In": 21, "O": 67, "Si": 5, "W": 6}, "structure": {"method": "A learned potential's quench, last relaxed in r²SCAN+rVV10 by our DFT code.", "cubic_cell_side_angstrom": 11.402, "positions_angstrom": {"Al": [[2.19, 0.69, 4.91], [9.99, 5.37, 5.09], [10.08, 8.14, 6.35], [0.69, 2.19, 0.13], [1.09, 4.99, 7.7]], "In": [[1.48, 6.74, 4.59], [1.48, 10.58, 10.66], [5.65, 4.77, 0.57], [4.34, 3.02, 7.95], [11.11, 8.2, 9.15], [7.17, 3.76, 5.94], [4.34, 10.43, 6.86], [0.99, 9.58, 2.98], [8.99, 10.78, 9.81], [1.3, 7.46, 0.68], [2.67, 4.56, 10.19], [10.53, 4.93, 10.46], [7.15, 8.96, 7.62], [2.98, 3.59, 2.17], [7.18, 9.54, 4.47], [7.63, 7.56, 10.9], [3.35, 0.44, 1.76], [1.45, 1.48, 8.12], [5.19, 1.69, 4.56], [4.89, 0.36, 9.77], [8.66, 5.69, 8.16]], "O": [[6.0, 5.45, 5.06], [0.86, 3.88, 11.04], [6.93, 0.41, 4.49], [1.62, 9.48, 1.01], [5.61, 2.28, 9.38], [8.7, 10.84, 0.48], [10.92, 10.08, 9.99], [4.49, 4.98, 8.86], [7.34, 3.92, 8.25], [4.26, 7.59, 8.89], [9.21, 6.03, 3.66], [1.33, 8.91, 4.92], [7.99, 10.11, 2.68], [1.55, 4.95, 5.99], [3.45, 1.02, 8.15], [7.2, 5.53, 1.73], [10.88, 1.5, 7.63], [3.84, 3.87, 0.3], [10.93, 6.81, 5.51], [4.21, 2.08, 2.82], [1.87, 6.41, 8.4], [2.12, 3.58, 8.32], [6.99, 3.34, 11.35], [10.68, 10.6, 2.43], [8.68, 5.12, 6.18], [2.78, 6.59, 10.82], [9.59, 7.53, 7.93], [10.03, 4.79, 1.21], [3.86, 0.38, 5.36], [10.55, 1.5, 0.84], [6.09, 7.81, 3.47], [7.04, 2.92, 3.93], [5.15, 10.71, 2.32], [3.58, 6.94, 4.65], [10.15, 11.31, 5.31], [5.27, 2.99, 6.16], [4.6, 5.36, 2.48], [6.63, 6.79, 8.13], [5.86, 6.35, 10.62], [9.33, 3.22, 10.02], [6.26, 0.07, 11.31], [6.49, 8.84, 0.71], [7.95, 9.03, 9.55], [8.53, 8.68, 5.79], [5.63, 10.4, 8.43], [2.71, 9.22, 7.15], [1.83, 8.73, 9.65], [1.81, 4.59, 3.53], [10.87, 4.97, 8.33], [3.4, 11.3, 11.15], [8.39, 2.0, 6.24], [11.3, 6.89, 10.74], [7.53, 1.05, 1.95], [5.86, 9.28, 5.99], [1.36, 11.28, 6.26], [0.01, 9.11, 7.11], [2.06, 11.31, 3.35], [8.64, 5.88, 10.24], [1.87, 1.98, 1.38], [9.09, 7.55, 1.17], [0.97, 7.43, 2.69], [8.78, 10.76, 7.63], [9.35, 1.42, 3.42], [10.93, 3.96, 4.74], [0.99, 1.15, 10.14], [1.74, 2.38, 5.12], [7.95, 1.1, 9.42]], "Si": [[1.38, 9.64, 6.39], [2.72, 7.42, 9.34], [7.72, 1.5, 3.54], [5.35, 6.37, 9.05], [1.13, 3.83, 4.82]], "W": [[5.11, 6.41, 3.9], [9.54, 0.71, 6.69], [8.92, 5.95, 1.91], [7.6, 2.83, 9.74], [6.64, 10.5, 1.34], [9.54, 0.39, 1.82]]}}, "density": {"method": "The volume that VASP's r²SCAN+rVV10 gave after the learned potential's quench.", "known_error": "It was 4% from the measured density (root mean square) in 45 oxide glasses and dense films.", "g_per_cm3": 5.45}, "thermal_conductivity": {"method": "Calculated by the harmonic theory of Allen and Feldman, in r²SCAN+rVV10 without spin, by our plane-wave PAW DFT code. That relaxed the cell's atoms again at its volume, to 0.003 eV/Å, and found its force constants by perturbation theory, at 500 eV and Γ. They were interpolated to 4×4×4 wavevectors, with the long-ranged forces of the Born charges. A mode's diffusivity sums its couplings to the others by the heat flux, and we gave that sum's delta function a Gaussian's standard deviation of 1 meV, which is four spacings of the lower half of the modes. The modes have Bose–Einstein statistics, and the structure is frozen at every temperature. Anharmonicity, the long free paths of sound waves, any electrons' heat and a film's interfaces are left out.", "known_error": "It usually reads low, and it failed its check on films. For about 55 bulk oxide glasses at room temperature, it gave a median 0.8 of the measured value, and 0.65 to 1.1 for eight in ten. About a quarter of those were measured as diffusivities, which we multiplied by our own heat capacities. For 19 oxide and nitride films the median was 0.8 too, but that range was 0.5 to 1.6, and it predicted the changes between one laboratory's films no better than assuming none. In–Zn and In–Ga–Zn oxides read 0.45 to 0.75, and no oxide of Hf or Zr could be checked. Other temperatures are nearly unchecked, and the cold values can be much lower still, as Si₃N₄'s was at 100 K.", "at_300_k_w_per_m_k": 0.555, "along_x_y_and_z_at_300_k_w_per_m_k": [0.564, 0.542, 0.56], "by_temperature_w_per_m_k": {"100 K": 0.344, "150 K": 0.432, "200 K": 0.488, "250 K": 0.527, "300 K": 0.555, "400 K": 0.592, "500 K": 0.613, "600 K": 0.627}}, "dielectric_response": {"method": "Perturbation theory in r²SCAN+rVV10 by our DFT code, on a shifted 2×2×2 mesh, with the ions' part from the harmonic modes at Γ. One soft mode can dominate that part in a cell.", "known_error": "These weren't themselves checked against measurements. In 356 oxide cells both constants were a median 2% above those of a method in VASP, whose static constant erred by about 25% against measured oxides. That one was 1.6 to 1.8 times too high for five of nine films with much La or Zr, and only 0.4 to 0.6 of the four highest measured constants, those of Nb₂O₅, SrTa₂O₆, LaLuO₃ and a bismuth borate.", "electronic_dielectric_constant": 3.43, "static_dielectric_constant": 9.55, "mean_born_charges_e": {"Al": 2.92, "In": 3.27, "O": -1.88, "Si": 3.16, "W": 4.52}}, "run_times": ["r²SCAN+rVV10 relaxation, perturbation theory with a field and Allen–Feldman sums in our DFT code (104 atoms): 762 s on 16 vCPUs (AMD EPYC)."]}